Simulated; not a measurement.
{"material": "HfO2 with Ca on 3.12% of the cation sites, compensating vacancies on 1.56% of the O sites and uncompensated vacancies on 3.12% of the O sites, stress-free", "series": ["HfO2 with 1 Ca on cation sites, 1 anion vacancy and n uncompensated anion vacancies, in a cell of 32 formula units, stress-free: the number n changes", "Fluorite oxides with 1 Ca on cation sites, 1 anion vacancy and 2 uncompensated anion vacancies, in a cell of 32 formula units, stress-free: the host changes", "HfO2 with 1 X on cation sites, 1 anion vacancy and 2 uncompensated anion vacancies, in a cell of 32 formula units, stress-free: the element X changes"], "method": "Plane-wave PAW DFT in our DFT code, with static nuclei, in a neutral periodic cell of 32 formula units, Hf31CaO61. Structures were searched with the learned potential PET-MAD, which also proposed the steps, and relaxed on r²SCAN+rVV10's forces at the k-point (¼, ¼, ¼). Values in r²SCAN, PBEsol and LDA are each relaxed again in that functional, on its own lattice, and HSE06's are single points on the r²SCAN+rVV10 structures. Energies, gaps and charges are taken on four k-points that include Γ, after a search for lower electronic states, which also tries spin in the main method, and in the others if the gap is narrow. A gap is between the last filled and the first empty level there, a defect's included. The smooth cutoff is centred at 570 eV, or 510 eV in HSE06. The cell's edges are free and its angles held, but for the monoclinic phase's own. The polar phase's long axis is a, its polar and spacer layers alternate along b, and its polar axis is c. Space groups are those of the pure oxides. Each phase was tested for a plateau by relaxing its atoms further, towards 0.001 eV/Å, and then its cell if they moved, and any fall of over 0.5 meV per formula unit was kept. The cations are in one fixed quasi-random arrangement. Coordinations are Hoppe's effective ones, with their weighted bond lengths. PET-MAD tried each compensating vacancy or guest anion on each site in turn, separately in each stress-free phase. Uncompensated vacancies were put in one at a time, and r²SCAN+rVV10 tried each on every distinct site of each stress-free phase. The search for the tetragonal phase leans against forms in which Hf and Zr lose their eighth bond, and of two searches for a sevenfold phase, one that keeps it whole is preferred to one that half collapses. Two cells' levels are lined up by the mean electrostatic potential at their O atoms. There is no vibrational, surface or interface energy.", "known_errors": ["The checks against measurements give mean differences, for r²SCAN+rVV10 unless another method is named. Our marks were set beforehand. A value's is in brackets, and changes between compositions or stresses have to be within 50% of their size, with 80% going the right way.", "The polar phase's lattice constants, against measured ones of HfO2 with Ce, Y or Zr and of ZrO2: 0.6% off on 16 values (mark 1%). This met our marks.", "The HSE06 gap, against a film of Hf0.5Zr0.5O2: 6% too high on 1 value (mark 10%). This met our marks.", "The tetragonal phase's energy over the monoclinic's at 0 K, against the heats of that change in hot HfO2 and ZrO2: 28% too high on 2 values (mark 30%); the change is 98% off. This missed our marks.", "Whether the dopants with which one lab found a high remanent polarisation (Y, La, Sr, Ba, Nd, Sm and Er) favour polar over monoclinic HfO2, at 6.25%, more than those with a low one (Al, Ga, In, Mg, Co and Ni): 42 of 42 pairs go the right way. This met our marks. The order within either group wasn't tested.", "Which way HfO2's phases move with more Y, Sr, Ba, Mg or Ce, against experiment: 5 of 6 go the right way. This met our marks. The wrong one is Mg's.", "Other dopants weren't checked, nor the effects of vacancies or strain.", "VASP's r²SCAN+rVV10 differs by 6% on 23 energies (of 36 meV per formula unit on average).", "In undoped crystals, on 33 energies (of 47 meV per formula unit on average), the differences from the RPA are 6% for r²SCAN+rVV10, 33% for r²SCAN, 13% for PBEsol, 35% for LDA and 50% for HSE06.", "A doped cell's stress-free phases are searched twice, the second time harder. So a lower form may remain.", "Another quasi-random arrangement of the dopants changed 84 energies between phases by 24% on average, and 28 meV per formula unit at most."], "doubts": ["Some of these results are doubtful; see the notes after them."], "lowest_of_these": {"PBEsol": "monoclinic", "LDA": "monoclinic", "HSE06": "monoclinic"}, "phases": {"polar orthorhombic (Pca2₁)": {"search": "The last vacancy had 62 distinct sites, and r²SCAN+rVV10 refined 6.", "PBEsol": {"a_b_c_A": [5.231, 5.015, 5.046]}, "LDA": {"a_b_c_A": [5.185, 4.974, 5.001]}, "gap_eV": {"PBEsol": 1.42, "LDA": 1.34, "HSE06": 2.3}, "lowest_sites_found": [{"what": "anion vacancy", "bonded_sites": ["Hf", "Hf", "Hf", "Hf"], "nearest_dopant_A": 5.6, "nearest_vacancy_A": 4.2}, {"what": "anion vacancy", "bonded_sites": ["Hf", "Hf", "Hf", "Hf"], "nearest_dopant_A": 5.7, "nearest_vacancy_A": 3.9}, {"what": "anion vacancy", "bonded_sites": ["Ca", "Hf", "Hf"], "nearest_dopant_A": 2.0, "nearest_vacancy_A": 3.9}]}, "monoclinic (P2₁/c)": {"search": "The last vacancy had 62 distinct sites, and r²SCAN+rVV10 refined 6.", "PBEsol": {"a_b_c_A": [5.27, 5.099, 5.172], "angles_deg": [90.0, 90.0, 99.4]}, "LDA": {"a_b_c_A": [5.215, 5.052, 5.136], "angles_deg": [90.0, 90.0, 99.3]}, "last_filled_and_first_empty_levels'_shifts_from_the_polar_phase_eV": {"HSE06": [1.14, -0.3]}, "lowest_sites_found": [{"what": "anion vacancy", "bonded_sites": ["Hf", "Hf", "Hf", "Hf"], "nearest_dopant_A": 5.9, "nearest_vacancy_A": 4.2}, {"what": "anion vacancy", "bonded_sites": ["Ca", "Hf", "Hf"], "nearest_dopant_A": 2.0, "nearest_vacancy_A": 2.8}, {"what": "anion vacancy", "bonded_sites": ["Ca", "Hf", "Hf"], "nearest_dopant_A": 2.1, "nearest_vacancy_A": 2.8}]}, "antipolar orthorhombic (Pbca)": {"search": "The last vacancy had 62 distinct sites, and r²SCAN+rVV10 refined 6.", "PBEsol": {"a_b_c_A": [5.218, 4.99, 5.047]}, "LDA": {"a_b_c_A": [5.177, 4.947, 5.001]}, "gap_eV": {"PBEsol": 1.56, "LDA": 1.47, "HSE06": 2.45}, "last_filled_and_first_empty_levels'_shifts_from_the_polar_phase_eV": {"HSE06": [-0.16, 0.0]}, "lowest_sites_found": [{"what": "anion vacancy", "bonded_sites": ["Hf", "Hf", "Hf", "Hf"], "nearest_dopant_A": 5.4, "nearest_vacancy_A": 4.2}, {"what": "anion vacancy", "bonded_sites": ["Hf", "Hf", "Hf", "Hf"], "nearest_dopant_A": 5.6, "nearest_vacancy_A": 4.2}, {"what": "anion vacancy", "bonded_sites": ["Ca", "Hf", "Hf"], "nearest_dopant_A": 2.0, "nearest_vacancy_A": 4.2}]}, "tetragonal (P4₂/nmc)": {"search": "The last vacancy had 62 distinct sites, and r²SCAN+rVV10 refined 6.", "PBEsol": {"a_b_c_A": [5.153, 5.056, 5.065]}, "LDA": {"a_b_c_A": [5.091, 5.014, 5.022]}, "gap_eV": {"PBEsol": 0.98, "LDA": 0.91, "HSE06": 1.81}, "last_filled_and_first_empty_levels'_shifts_from_the_polar_phase_eV": {"HSE06": [0.7, 0.21]}, "lowest_sites_found": [{"what": "anion vacancy", "bonded_sites": ["Ca", "Hf", "Hf", "Hf"], "nearest_dopant_A": 2.1, "nearest_vacancy_A": 4.4}, {"what": "anion vacancy", "bonded_sites": ["Hf", "Hf", "Hf", "Hf"], "nearest_dopant_A": 4.3, "nearest_vacancy_A": 2.6}, {"what": "anion vacancy", "bonded_sites": ["Hf", "Hf", "Hf", "Hf"], "nearest_dopant_A": 4.1, "nearest_vacancy_A": 2.6}]}, "non-polar orthorhombic (Pbcn)": {"search": "The last vacancy had 62 distinct sites, and r²SCAN+rVV10 refined 6.", "PBEsol": {"a_b_c_A": [5.671, 4.923, 5.19]}, "gap_eV": {"PBEsol": 1.01, "HSE06": 1.63}, "last_filled_and_first_empty_levels'_shifts_from_the_polar_phase_eV": {"HSE06": [0.32, -0.35]}, "lowest_sites_found": [{"what": "anion vacancy", "bonded_sites": ["Hf", "Hf", "Hf"], "nearest_dopant_A": 6.0, "nearest_vacancy_A": 4.2}, {"what": "anion vacancy", "bonded_sites": ["Hf", "Hf", "Hf"], "nearest_dopant_A": 5.7, "nearest_vacancy_A": 4.0}, {"what": "anion vacancy", "bonded_sites": ["Ca", "Hf", "Hf"], "nearest_dopant_A": 2.0, "nearest_vacancy_A": 4.0}]}}, "notes_on_the_results": {"doubts": ["The search for electronic states lowered the monoclinic phase by 0.16 eV a cell in r²SCAN+rVV10, 0.12 eV a cell in r²SCAN, 0.12 eV a cell in PBEsol, 0.04 eV a cell in LDA and 0.16 eV a cell in HSE06. The lower energy is used, but the atoms weren't relaxed again in that state.", "The cell that is listed as tetragonal is so only on average. It has distorted with the cell's own period, and only 57% of the Hf and Zr that could have eight bonds keep them. An undistorted tetragonal phase would lie higher.", "In LDA, the Pbcn phase relaxed to a structure nearer to the polar phase. It ended 0.08 Å rms from the pure polar phase, with 0 atoms over 0.7 Å from its sites, and 6% of the way to the antipolar phase."]}, "run_times": ["one phase's search with PET-MAD, and its r²SCAN+rVV10 relaxations in our DFT code, 10 runs (95 atoms): 480 to 2,834 s each on 4 vCPUs (AMD EPYC).", "r²SCAN+rVV10 single points in our DFT code with a vacancy on each distinct site, and relaxations with steps from PET-MAD, 10 runs (93 to 94 atoms): 1,626 to 6,909 s each on 8 vCPUs (AMD EPYC, Intel Xeon).", "tighter r²SCAN+rVV10 relaxations of the phases in our DFT code, 5 runs (93 atoms): 69 to 380 s each on 8 vCPUs (AMD EPYC, Intel Xeon).", "r²SCAN+rVV10 single points in our DFT code, with a search for lower electronic states and Bader charges (93 atoms): 5,178 s on 8 vCPUs (AMD EPYC 9755).", "the phases, bands and saddle relaxed again in r²SCAN, in our DFT code, with steps from PET-MAD (93 atoms): 13,112 s on 8 vCPUs (AMD EPYC 9755).", "tighter r²SCAN relaxations of the phases in our DFT code (93 atoms): 381 s on 8 vCPUs (AMD EPYC 9755).", "r²SCAN single points in our DFT code, with a search for lower electronic states (93 atoms): 2,885 s on 8 vCPUs (AMD EPYC 9755).", "the phases, bands and saddle relaxed again in PBEsol, in our DFT code, with steps from PET-MAD (93 atoms): 4,808 s on 8 vCPUs (AMD EPYC 9755).", "tighter PBEsol relaxations of the phases in our DFT code (93 atoms): 290 s on 8 vCPUs (AMD EPYC 9755).", "PBEsol single points in our DFT code, with a search for lower electronic states (93 atoms): 1,062 s on 8 vCPUs (AMD EPYC 9755).", "the phases, bands and saddle relaxed again in LDA, in our DFT code, with steps from PET-MAD (93 atoms): 3,987 s on 8 vCPUs (AMD EPYC 9755).", "tighter LDA relaxations of the phases in our DFT code (93 atoms): 225 s on 8 vCPUs (AMD EPYC 9755).", "LDA single points in our DFT code, with a search for lower electronic states (93 atoms): 690 s on 8 vCPUs (AMD EPYC 9755).", "HSE06 single points in our DFT code, with a search for lower electronic states (93 atoms): 220 s on one H100."]}